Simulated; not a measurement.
{"formula": "La2Co3", "space_group": "P-3m1", "property": "electric field gradients and quadrupole couplings", "method": {"name": "r²SCAN+rVV10", "program": "dft", "known_error": "These runs use the DFT code's usual PAW data, as the ground state did."}, "notes": ["The gradients are for atoms at rest. Vzz is the tensor's principal value of largest size. A coupling is the size of eQVzz/h, for the isotope's tabulated quadrupole moment Q (Stone, IAEA, INDC(NDS)-0833, 2021). A site's number counts its element's sites in the structure's order.", "The gradients are those of the magnetic state, whose order, uneven filling of the orbitals or slight distortion can give a site a gradient or an asymmetry that the structure's symmetry forbids. Where it makes a site's atoms differ, the largest is given. An NQR line leaves out the hyperfine field of that order, which would split it.", "The remaining notes are on the crystal's structure and ground state.", "r²SCAN puts the magnetic metals Cr, Fe and Co too low in energy beside many of their compounds, so one that has been made can seem unstable, most of all where that element is among its competing phases.", "r²SCAN+rVV10 can give a metal moments that are too large, or that the real one lacks, and can choose the wrong order."], "caution": "Some of these results are doubtful; see the notes after them.", "structure": {"cell": {"a": 4.066, "c": 7.943}, "sites": [["La", "2d", "1/3", "2/3", 0.3027], ["Co", "1a", 0, 0, 0], ["Co", "2d", "1/3", "2/3", 0.9601]], "relaxed_in": "r²SCAN+rVV10", "starting_structure": "a calculated one from the Alexandria database"}, "values": {"sites": {"La": {"Vzz_1e21_V_per_m2": 0.97, "asymmetry": 0.0, "isotope": "139La", "quadrupole_coupling_size_MHz": 4.81, "highest_NQR_line_MHz": 1.03}, "Co1": {"Vzz_1e21_V_per_m2": 7.17, "asymmetry": 0.0, "Vzz_axis": "along c", "isotope": "59Co", "quadrupole_coupling_size_MHz": 72.9, "highest_NQR_line_MHz": 15.6}, "Co2": {"Vzz_1e21_V_per_m2": 8.01, "asymmetry": 0.0, "Vzz_axis": "along c", "isotope": "59Co", "quadrupole_coupling_size_MHz": 81.3, "highest_NQR_line_MHz": 17.4}}}, "ground_state": {"method": "r²SCAN+rVV10", "program": "dft", "energy_above_hull_meV_per_atom": 37, "magnetic_order": "ferromagnetic"}, "notes_on_the_results": {"notes": ["At La, a coarser mesh of k-points may change the gradient by up to a quarter, or by 0.04 × 10²¹ V/m² where it is small.", "The remaining notes are on the crystal's structure and ground state.", "The crystal's strongest bonds, judged by their lengths, formed layers before its relaxation, and now form a three-dimensional network.", "Another structure of this formula, a measured one (COD 1524411) in space group Cmce, lies 5 meV per atom below the crystal."]}, "run_times": {"this_property": ["r²SCAN+rVV10 single point with electric field gradients (5 atoms, 4,400 k-points, spin-polarised): 67 s on 16 vCPUs (Intel Xeon).", "r²SCAN+rVV10 single point with electric field gradients on a coarser k-mesh as a check (5 atoms, 1,944 k-points, spin-polarised): 2.0 min on 4 vCPUs (Intel Xeon).", "Together these used 26 vCPU-minutes."]}}